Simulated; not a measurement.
{"formula": "MgSiO3", "space_group": "C2/c", "property": "point defect", "of": {"defect": "interstitial Si"}, "method": {"name": "HSE06 supercell at one k-point, with the atoms held where r²SCAN left them after a search in PBEsol, and corrected for its size", "program": "VASP 6.6.1, with our DFT code for the band gap and the permittivities, and pydefect 0.10.1 for the correction", "known_error": "This sort of defect wasn't checked systematically, but donors' levels deeper than 0.1 eV were 0.3 eV from measured ones on average, and anion vacancies' 0.5 eV."}, "notes": ["Charges from +4 to 0 were calculated, in a supercell of 80 atoms whose images lie 10.1 Å apart. There, at one mean-value k-point, away from Γ, VASP relaxed 19 defect structures with PBEsol, and then, with r²SCAN, the best at each charge that the defect held. A relaxation stops, often at its first step in the second functional, once it is predicted to gain under 4 meV more in the first or 8 meV in the second, and that gain is counted. One that runs out of steps may have up to 50 meV left. The size correction (after Kumagai and Oba) uses a static permittivity of 6.0 to 7.0 by axis.", "Only its likeliest places were calculated, so a lower one may have been missed. Only the nearest neighbours are listed, so longer bonds may be left out.", "The remaining notes are on the crystal's structure and ground state.", "The gap in r²SCAN is typically 20 to 30% too narrow, by our tests."], "caution": "Some of these results are doubtful; see the notes after them.", "values": {"host_band_gap_eV": 6.58, "stable_charges": [4, 2, 0], "further_charges_may_be_stable": true, "transition_levels": [{"charges": "+4/+2", "above_valence_band_eV": 2.39, "below_conduction_band_eV": 4.19}, {"charges": "+2/0", "above_valence_band_eV": 4.31, "below_conduction_band_eV": 2.27}]}, "structure": {"cell": {"a": 10.064, "b": 8.719, "c": 5.309, "beta": 112.5}, "sites": [["Mg", "4e", 0, 0.0976, 0.25], ["Mg", "4e", 0, 0.7378, 0.25], ["Si", "8f", 0.2081, 0.4097, 0.2039], ["O", "8f", 0.1183, 0.0931, 0.6647], ["O", "8f", 0.1222, 0.2521, 0.1579], ["O", "8f", 0.1513, 0.4709, 0.8827]], "relaxed_in": "r²SCAN", "starting_structure": "a calculated one from the Materials Project"}, "ground_state": {"method": "r²SCAN", "program": "our DFT code", "energy_above_hull_meV_per_atom": 7, "magnetic_order": "none"}, "notes_on_the_results": {"notes": ["VASP then ran HSE06 on five of the defect's structures and on the perfect cell, with the atoms held. Those are the states that were stable in r²SCAN or might become so, and the hybrid hasn't tested any other charge. The valence-band top is the perfect cell's highest level, moved by r²SCAN's step from its k-point to the true top, and the gap of 6.6 eV is HSE06's by our DFT code.", "As the Fermi level rises through the gap, the defect's charge goes from +4 to +2, then 0. (+4/+2) lies 2.39 eV above the valence-band top and 4.19 eV below the conduction-band bottom. It takes more than one electron at once, but there the charge +3 lies 0.10 eV higher, so near that a negative U isn't shown. (+2/0) lies 4.31 eV above the valence-band top and 2.27 eV below the conduction-band bottom. It takes more than one electron at once (negative U), and there the charge +1 lies 0.26 eV higher. No negative state was found to be stable in the gap.", "Counting from the valence-band top, the study from r²SCAN's energies, in the same gap, has (+4/+3) at 2.33 eV; (+3/+2) at 2.40 eV; (+2/0) at 4.34 eV.", "At a charge of +2, it has 3 O at 1.75 to 1.84 Å, and one Mg atom has moved 1.8 Å away from it. At a charge of 0, it has 2 O at 1.83 Å, and one O atom has moved 1.0 Å away from it. At a charge of +4, it has 5 O at 1.67 to 1.86 Å, and one Mg atom has moved 1.9 Å away from it.", "At a charge of +2 at least one starting structure didn't settle, or rearranged the whole cell, and is left out. No run was made at a negative charge, since the search stops where PBEsol shows no level of the defect's own for more electrons, so such a state isn't ruled out.", "HSE06 often makes so wide a gap too narrow, by a few tenths of an eV or, in the widest, by over 2 eV, so levels may lie further from one edge or both than is given, and one just inside the true gap may be missed.", "The remaining notes are on the crystal's structure and ground state.", "The crystal lies 7 meV per atom above another structure of this formula, a measured one (COD 1548551) in space group P2_1/c."]}, "run_times": {"this_property": ["Our DFT code, r²SCAN single point (20 atoms, 45 k-points): 10 s on 4 vCPUs (AMD EPYC 7R43).", "Our DFT code, HSE06 single point with band energies (20 atoms, 30 k-points, bands at 1 k-point): 41 s on 16 vCPUs (AMD EPYC).", "Our DFT code, r²SCAN single point with band energies (20 atoms, 100 k-points, bands at 4 k-points): 12 s on 4 vCPUs (AMD EPYC).", "Our DFT code, r²SCAN DFPT Γ-point phonons, permittivity and Born charges with their ground state (20 atoms, 45 k-points, further k-points of its own for the field's response): 2.0 min on 4 vCPUs (Intel Xeon Platinum 8488C).", "pydefect, finite-size charge corrections, 22 runs: 2 to 3 s each on 4 vCPUs, summing to 55 s.", "Its runs, timed or not, include those on the perfect crystal, and the semilocal search for the defect's structures."]}}